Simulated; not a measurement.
{"formula": "Sc2WMn5B2", "space_group": "P4/mbm", "property": "magnetic ground state among collinear orders", "method": {"name": "r²SCAN", "program": "dft", "known_error": "On metals of V to Ni other than oxides and halides in our tests, it told rightly whether a magnet has a net moment or is an antiferromagnet in 82 of 96, made strong magnets' net moments 14% too large on average, and gave moments to 13 of 22 that have no magnetic order. Its competing phases and elements may have used any of our builds. Put on one zero, their energies agreed within 0.13 meV per atom in nine of ten, but about one magnetic run in fifty ended in another state."}, "notes": ["The moments are spins alone, and a site's is that within a sphere whose radius is about 0.4 of its atom's shortest bond.", "A label such as Mn1 counts that element's sites, in the structure's order.", "The values with spin–orbit coupling rest on a further run, with no atom moved and the spins started along c. All the others leave it out.", "Moments that are too large can reverse the polarisation's sign, as they do in iron.", "In our tests r²SCAN made most magnetic metals' net moments too large, a few by over half. A weak moment can be several times too large, and even a large one may not be real.", "The magnetic orders were compared without spin–orbit coupling, which is strong on W, and can change which is lowest."], "caution": "Some of these results are doubtful; see the notes after them.", "structure": {"cell": {"a": 9.084, "c": 3.114}, "sites": [["Sc", "4g", 0.1755, 0.6755, 0], ["W", "2a", 0, 0, 0], ["Mn", "2c", 0, 0.5, 0.5], ["Mn", "8j", 0.0682, 0.2191, 0.5], ["B", "4g", 0.3822, 0.8822, 0]], "relaxed_in": "r²SCAN", "starting_structure": "a calculated one from the Alexandria database"}, "values": {"magnetic_order": "ferrimagnetic", "kind_of_order_is_decided_in_this_method": true, "net_moment_μB_per_formula_unit": 9.85, "magnetisation_T": 0.89, "site_moments_μB": {"Sc": -0.33, "W": -0.94, "Mn1": 2.28, "Mn2": 2.5, "B": -0.25}, "spin_polarisation_at_fermi_level_percent": -3, "with_spin_orbit": {"sizes_of_spin_moments_μB": {"Sc": 0.32, "W": 0.93, "Mn": {"from": 2.3, "to": 2.51}, "B": 0.25}, "net_spin_moment_μB_per_formula_unit": 9.93}, "without_it_on_the_same_k_points": {"sizes_of_spin_moments_μB": {"Sc": 0.32, "W": 0.95, "Mn": {"from": 2.3, "to": 2.51}, "B": 0.25}, "net_spin_moment_μB_per_formula_unit": 9.91}, "list_of_orders": [{"order": "the ground state's order (spins opposed in all of the Mn2–W pairs at 2.60 Å, none of the Mn1–Mn2 pairs at 2.63 Å and none of the Mn2–Mn2 pairs at 2.73 Å)", "energy_meV_per_magnetic_atom": 0}, {"order": "spins opposed in all of the Mn2–W pairs at 2.60 Å, half of the Mn1–Mn2 pairs at 2.63 Å and none of the Mn2–Mn2 pairs at 2.73 Å", "energy_meV_per_magnetic_atom": 36}, {"order": "spins opposed in all of the Mn2–W pairs at 2.60 Å, 1/4 of the Mn1–Mn2 pairs at 2.63 Å and half of the Mn2–Mn2 pairs at 2.73 Å (0.9 μB on only half of the W)", "energy_meV_per_magnetic_atom": 55}]}, "ground_state": {"method": "r²SCAN", "program": "dft", "energy_above_hull_meV_per_atom": 107}, "notes_on_the_results": {"notes": ["By their coarse meshes of k-points, the list's energies can be several meV off.", "The polarisation is averaged over about 0.1 eV, and is negative since it favours the minority spin.", "This is the lowest state found from 75 collinear starts. The list's distances and energies, per Mn, are from rougher runs with fewer k-points, on the structure relaxed from parallel spins. Some spins of a parallel start turned over by themselves, so there is no relaxed parallel state to compare with. The list leaves out further states, from +65 up."]}}